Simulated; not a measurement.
{"formula": "CuGeSiP3", "space_group": "Cm", "property": "Raman spectrum", "method": {"name": "harmonic modes at Γ, from force constants by perturbation theory in r²SCAN", "program": "The DFT code, with our own scripts for the modes and their symmetries", "known_error": "In our tests on 8 metals, half of 23 measured Raman lines were met within 2.1%, but three were 13 to 15% off."}, "notes": ["Only a few kinds of bond are examined in naming a mode's motion, so it may also stretch others.", "The lines' areas aren't calculated.", "The k-points can move a metal's low modes far: in our tests a denser mesh raised one by half in one metal, and made a large imaginary one real in another."], "caution": "Some of these results are doubtful; see the notes after them.", "values": {"lines_allowed_by_symmetry": 15, "strongest_line_cm-1": null, "strongest_line_percent_of_area": null, "strongest_line_efficiency_1e-9_per_cm_per_sr": null, "total_efficiency_1e-9_per_cm_per_sr": null, "lines": [{"frequency_cm-1": 89, "symmetry": "A″", "kinetic_energy_and_motion": "Cu 48%, P 27%, Ge 22%"}, {"frequency_cm-1": 142, "symmetry": "A″", "kinetic_energy_and_motion": "P 39%, Si 34%, Ge 26%"}, {"frequency_cm-1": 157, "symmetry": "A′", "kinetic_energy_and_motion": "Cu 53%, Ge 28%"}, {"frequency_cm-1": 166, "symmetry": "A′", "kinetic_energy_and_motion": "Cu 50%, Ge 29%"}, {"frequency_cm-1": 239, "symmetry": "A′", "kinetic_energy_and_motion": "P 32%, Si 26%, Ge 22%"}, {"frequency_cm-1": 249, "symmetry": "A′", "kinetic_energy_and_motion": "P 33%, Si 26%, Ge 22%"}, {"frequency_cm-1": 323, "symmetry": "A′", "kinetic_energy_and_motion": "P 97%; stretches Cu–P"}, {"frequency_cm-1": 326, "symmetry": "A″", "kinetic_energy_and_motion": "P 73%, Cu 26%; stretches Cu–P"}, {"frequency_cm-1": 353, "symmetry": "A″", "kinetic_energy_and_motion": "P 76%, Ge 23%"}, {"frequency_cm-1": 360, "symmetry": "A′", "kinetic_energy_and_motion": "P 97%"}, {"frequency_cm-1": 376, "symmetry": "A′", "kinetic_energy_and_motion": "P 76%, Ge 18%"}, {"frequency_cm-1": 386, "symmetry": "A′", "kinetic_energy_and_motion": "P 73%, Ge 23%"}, {"frequency_cm-1": 426, "symmetry": "A″", "kinetic_energy_and_motion": "Si 51%, P 48%; stretches Si–P"}, {"frequency_cm-1": 473, "symmetry": "A′", "kinetic_energy_and_motion": "Si 52%, P 47%; stretches Si–P"}, {"frequency_cm-1": 504, "symmetry": "A′", "kinetic_energy_and_motion": "Si 56%, P 44%; stretches Si–P"}], "optical_modes_by_where_symmetry_allows_them": {"Raman and infrared": "10A′ + 5A″"}}, "structure": {"cell": {"a": 12.36, "b": 3.73, "c": 5.319, "beta": 115.37}, "sites": [["Cu", "2a", 0, 0, 0], ["Ge", "2a", 0.3354, 0, 0.3246], ["Si", "2a", 0.6616, 0, 0.6485], ["P", "2a", 0.1611, 0, 0.9029], ["P", "2a", 0.5031, 0, 0.2412], ["P", "2a", 0.8335, 0, 0.5943]], "relaxed_in": "r²SCAN", "starting_structure": "a calculated one from the Open Quantum Materials Database"}, "ground_state": {"method": "r²SCAN", "program": "dft", "energy_above_hull_meV_per_atom": 7, "magnetic_order": "none"}, "notes_on_the_results": {"notes": ["In r²SCAN the crystal has no gap, so any laser would be in resonance.", "A separate calculation of its harmonic spectrum, by frozen waves, found no imaginary mode at its own wavevectors.", "The remaining notes are on the crystal's structure and ground state.", "The ground state's bands, in r²SCAN, touch or overlap only slightly, and that functional can close a real gap."]}, "run_times": {"this_property": ["r²SCAN DFPT Γ-point phonons with their ground state (6 atoms, 960 k-points): 13 min on 16 vCPUs (AMD EPYC)."]}}